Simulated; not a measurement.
{"formula": "PtSeO3", "space_group": "P2_1/m", "property": "Seebeck coefficient against doping and temperature", "of": {"carriers": "holes"}, "method": {"name": "Boltzmann equation at a constant relaxation time, on HSE06's bands with spin–orbit coupling, as our own script fitted them to its levels and r²SCAN's", "program": "The DFT code and BoltzTraP2 26.3.1", "known_error": "In our only tests with gaps over 1 eV in r²SCAN, on three oxides and TiCoSb, whose gaps reach 2.2 eV, it fell short of all 14 measured coefficients, typically by a third."}, "notes": ["BoltzTraP2 interpolated the bands from 327 k-points that symmetry leaves distinct, and misses further points near the edges by about 1 meV.", "Each mass is that of one parabolic band with as many holes and the same conductivity or Seebeck coefficient.", "The values without an axis are for grains of all orientations side by side. In so low a symmetry the axes are the conductivity's principal ones, which are found anew at each doping and temperature.", "While one sign of carrier conducts, the coefficient depends on how the relaxation time changes with energy, and not on its length. The second set of values has scattering in proportion to the density of states, which in doped crystals missed measurements by more, nearly always falling short, and sometimes had the wrong sign.", "Doping only moves the Fermi level in the static crystal's bands, which is crude at 10²¹ per cm³. Phonon drag and polarons are left out, and whether the crystal can be so doped or so heated isn't calculated.", "The remaining notes are on the crystal's structure and ground state.", "In our tests on compounds of Rh, Ir, Pd, Pt or Au with oxygen or a halogen, the gap in r²SCAN+rVV10 was typically 30 to 50% narrower than HSE06's, which may itself be too wide."], "caution": "Some of these results are doubtful; see the notes after them.", "values": {"net_doping_per_cm3": [1e+18, 1e+19, 1e+20, 1e+21], "seebeck_coefficient_microvolt_per_K": {"300 K": [664, 466, 275, 122], "600 K": [767, 569, 372, 185], "900 K": [808, 610, 412, 216]}, "seebeck_coefficient_with_scattering_by_density_of_states_microvolt_per_K": {"300 K": [581, 384, 193, 57], "600 K": [688, 490, 294, 120], "900 K": [746, 548, 351, 162]}, "seebeck_coefficient_by_axis_microvolt_per_K": {"best conducting": {"300 K": [670, 473, 282, 132], "600 K": [778, 580, 383, 194], "900 K": [816, 618, 419, 223]}, "second": {"300 K": [661, 463, 272, 114], "600 K": [757, 559, 362, 174], "900 K": [802, 604, 406, 211]}, "third": {"300 K": [642, 445, 252, 89], "600 K": [729, 530, 333, 145], "900 K": [774, 576, 378, 184]}}, "conductivity_over_relaxation_time_1e18_per_ohm_m_s": {"300 K": [0.011, 0.11, 1.0, 9.7], "600 K": [0.0089, 0.089, 0.88, 8.2], "900 K": [0.0071, 0.071, 0.71, 6.6]}, "conductivity_over_relaxation_time_by_axis_1e18_per_ohm_m_s": {"best conducting": {"300 K": [0.019, 0.19, 1.9, 19], "600 K": [0.018, 0.18, 1.8, 17], "900 K": [0.015, 0.15, 1.5, 14]}, "second": {"300 K": [0.0068, 0.068, 0.67, 6.2], "600 K": [0.0054, 0.054, 0.53, 4.8], "900 K": [0.0042, 0.042, 0.41, 3.8]}, "third": {"300 K": [0.0055, 0.055, 0.54, 4.1], "600 K": [0.0036, 0.036, 0.35, 2.9], "900 K": [0.0024, 0.024, 0.24, 2.1]}}, "fermi_level_below_the_valence_band_top_eV": {"300 K": [-0.13, -0.07, -0.01, 0.09], "600 K": [-0.33, -0.21, -0.09, 0.05], "900 K": [-0.55, -0.37, -0.19, 0.0]}, "conductivity_mass_in_electron_masses": {"300 K": [2.7, 2.7, 2.7, 2.9], "600 K": [3.2, 3.2, 3.2, 3.4], "900 K": [3.9, 3.9, 4.0, 4.2]}, "seebeck_mass_in_electron_masses": {"300 K": [3.7, 3.7, 3.9, 4.6], "600 K": [4.2, 4.2, 4.2, 4.2], "900 K": [3.8, 3.8, 3.8, 3.7]}, "highest_power_factor_over_relaxation_time_1e10_W_per_m_K2_s": {"300 K": 14, "600 K": 28, "900 K": 31}, "doping_at_that_power_factor_per_cm3": {"300 K": 1e+21, "600 K": 1e+21, "900 K": 1e+21}, "seebeck_coefficient_at_that_power_factor_microvolt_per_K": {"300 K": 122, "600 K": 185, "900 K": 216}, "gap_of_these_bands_eV": 3.14}, "structure": {"cell": {"a": 4.091, "b": 6.773, "c": 5.256, "beta": 88.07}, "sites": [["Pt", "2a", 0, 0, 0], ["Se", "2e", 0.4951, 0.25, 0.6421], ["O", "2e", 0.2632, 0.25, 0.9481], ["O", "4f", 0.2672, 0.551, 0.3053]], "relaxed_in": "r²SCAN+rVV10", "starting_structure": "a calculated one from the Alexandria database"}, "ground_state": {"method": "r²SCAN+rVV10", "program": "dft", "energy_above_hull_meV_per_atom": 79, "magnetic_order": "none"}, "notes_on_the_results": {"notes": ["The bands are r²SCAN's, corrected by a fit to HSE06's own levels at 44 k-points. Near the edges the fit misses a point that is left out of it by about 7 meV, on average.", "The bands have a gap of 3.14 eV, against a gap of 1.91 eV in r²SCAN with spin–orbit coupling.", "Within 0.3 eV of their top, the valence bands have maxima at the zone-boundary point k = (0.5, 0, 0) (one valley), at the zone-boundary point k = (0, 0, 0.5) (one valley, 0.05 eV lower) and at Γ (one valley, 0.22 eV lower). Here k is in the reciprocal axes of the conventional cell. Valleys with a barrier of under 15 meV between them count as one.", "The highest power factor is sought among the dopings of 10¹⁷ to 10²¹ per cm³ that give the coefficient the carriers' own sign, and leave the Fermi level within 0.5 eV of the gap. At 300, 600 and 900 K it is still rising at one of those limits."]}, "run_times": {"this_property": ["r²SCAN single point, 2 runs (10 atoms): 9 s (72 k-points) and 18 s (280 k-points) on 4 vCPUs (AMD EPYC).", "r²SCAN single point with band energies (10 atoms, 72 k-points, bands at 142 k-points): 9 s on 16 vCPUs (AMD EPYC).", "r²SCAN single point with band energies, 2 runs (10 atoms, 72 k-points): 11 s (bands at 15 k-points) and 13 s (bands at 34 k-points) on 4 vCPUs (AMD EPYC).", "r²SCAN+SOC single point with band energies, 6 runs (10 atoms, 72 k-points): from 12 s (bands at 14 k-points) to 36 s (bands at 123 k-points) on 16 vCPUs (Intel Xeon), summing to 2.1 min.", "Gaussian-process model of a hybrid's correction to the bands, 3 runs: 1 to 2 s each on 4 vCPUs (AMD EPYC), summing to 5 s.", "HSE06+SOC single point with band energies, 2 runs (10 atoms, 36 k-points, light settings): 1.8 min (bands at 12 k-points) and 2.0 min (bands at 18 k-points) on 16 vCPUs (Intel Xeon).", "BoltzTraP2, band interpolation and Boltzmann transport (10 atoms, 7 bands, 327 irreducible k-points): 4 s on 4 vCPUs (AMD EPYC).", "BoltzTraP2, band interpolation and search for valleys (10 atoms, 7 bands, 327 irreducible k-points): 2 s on 4 vCPUs (AMD EPYC).", "Together these used 1.7 vCPU-hours."]}}